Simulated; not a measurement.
{"formula": "NiPt6Cu", "space_group": "P4/mmm", "property": "magnetic moments under pressure", "method": {"name": "r²SCAN, from cells of slightly less and more volume with the shape and atoms relaxed, at 0 K", "program": "dft", "known_error": "In our tests of r²SCAN on three strongly magnetic metals, the net moment's fall with pressure was within 12% of the measured one in two of them, but three times too small in YFe₂, and in 29 crystals whose d ln m/d ln V was 1 or more, another meta-GGA found no magnetic order in half, and typically differed by a factor of two in the rest."}, "notes": ["The values leave out spin–orbit coupling.", "The remaining notes are on the crystal's structure and ground state.", "r²SCAN can give a metal moments that are too large, or that the real one lacks, and can choose the wrong order."], "caution": "Some of these results are doubtful; see the notes after them.", "values": {"log_moment_slope_with_log_volume": 1.01, "hydrostatic_bulk_modulus_GPa": 247}, "structure": {"cell": {"a": 3.865, "c": 7.697}, "sites": [["Ni", "1a", 0, 0, 0], ["Pt", "1c", 0.5, 0.5, 0], ["Pt", "1d", 0.5, 0.5, 0.5], ["Pt", "4i", 0, 0.5, 0.248], ["Cu", "1b", 0, 0, 0.5]], "relaxed_in": "r²SCAN", "starting_structure": "a calculated one from the Alexandria database"}, "ground_state": {"method": "r²SCAN", "program": "dft", "energy_above_hull_meV_per_atom": 8, "magnetic_order": "antiferromagnetic"}, "notes_on_the_results": {"notes": ["With 2% less and more volume (steps of 0.02 in ln V), and the shape and atoms relaxed, in the same magnetic order, the pressure changes by +5.20 and −4.68 GPa, which is a bulk modulus of 247 GPa. Each 1% of volume changes a by 0.34% and c by 0.32%.", "The integral of the spin density's size, which is 0.18 μB per atom, changes by −2.12% when squeezed and by +1.94% when stretched, so d ln m/d ln V is 1.01.", "Its elastic constants didn't settle whether the structure is mechanically stable, and these results are for it with its symmetry kept."]}, "run_times": {"this_property": ["r²SCAN relaxation in a fixed cell, 5 runs (16 atoms, 392 k-points, spin-polarised): from 29 s (1 step) to 55 s (3 steps) on 16 vCPUs (AMD EPYC), summing to 3.4 min."]}}